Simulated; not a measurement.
{"formula": "Hg2TeSe", "space_group": "I-42d", "property": "optical response and colour of a metal", "method": {"name": "r²SCAN+rVV10", "program": "dft", "known_error": "In our tests on 21 metals, its reflectance near 633 nm missed the measured one by 4 percentage points in the median, but by 19 to 28 in copper, TiN and AuAl₂, and in an earlier test by 38 in VN."}, "notes": ["The spectrum is that of independent particles, without local fields or spin–orbit coupling. The free electrons' damping isn't calculated, but taken as 0.1 eV. The transitions between bands are smeared by 0.1 eV, and their lifetimes, which would smooth peaks and dips, are left out.", "A reflectance is a flat surface's at normal incidence, and the colour is that of its mirror reflection in daylight. They and ε are means over polarisations. The film is free-standing and has that mean ε, and the sunlight is AM1.5G. The sphere is far smaller than the wavelength, and a value for a range is a mean over photon energy."], "caution": "Some of these results are doubtful; see the notes after them.", "structure": {"cell": {"a": 6.335, "c": 12.662}, "sites": [["Hg", "8d", 0.2696, 0.25, 0.125], ["Te", "4a", 0, 0, 0], ["Se", "4b", 0, 0, 0.5]], "relaxed_in": "r²SCAN+rVV10", "starting_structure": "a calculated one from the Alexandria database"}, "values": {"unscreened_plasma_energy_of_free_electrons_eV": null, "polarisation_of_plasmon_and_onset": "none, as they are those of the mean ε", "lowest_plasmon_eV": null, "interband_onset_eV": null, "reflectance_percent": {"450 nm": 32, "550 nm": 37, "633 nm": 39, "650 nm": 38}, "permittivity_at_633_nm": {"ε1": 12, "ε2": 11}, "interband_ε2": {"0.5 eV": 4.6, "0.75 eV": 4.4, "1 eV": 4.5, "1.25 eV": 4.8, "1.5 eV": 5.4, "2 eV": 11, "3 eV": 7.0, "5 eV": 8.7}, "colour_CIELAB": {"L*": 67, "a*": 0, "b*": 7, "C*": 7}, "sunlight_absorbed_by_an_opaque_piece_percent": 66, "daylight_through_a_10_nm_film_percent": 38, "width_of_hyperbolic_range_eV": 0.0, "absorption_of_a_small_sphere_in_water_um2_per_um3": {"400 to 700 nm": 13, "700 to 1350 nm": 2.8}, "mean_interband_ε2_from_800_to_2500_nm": 4.7}, "ground_state": {"method": "r²SCAN+rVV10", "program": "dft", "energy_above_hull_meV_per_atom": 17, "magnetic_order": "none"}, "notes_on_the_results": {"notes": ["In this method it is a semimetal, whose few free carriers depend on how the Fermi level is smeared. Their plasma energy comes out about 0.2 eV, which is too rough to count as a value, and the plasmon gets none either.", "Up to 8 eV, the mean ε₂ of the transitions between bands has local peaks of 11 at 2.1 eV, 11 at 4.8 eV and 8.9 at 6.5 eV. It is already over 1 at 0.3 eV, the lowest energy that is looked at, so no onset is given.", "The absorption of a small sphere of it in water has no strong, clear peak between 0.5 and 5 eV, but rises to 51 μm² per μm³ by 5 eV. The sphere's plasmon needs ε₁ near −3.5 and a small ε₂.", "From 5.07 eV to 5.28 eV, ε₁ is negative for one polarisation and positive for another. But to count as hyperbolic it has to be larger in size than ε₂ in both, and no such range is 0.05 eV wide. Within that stretch it comes nearest at 5.20 eV, where ε is −0.33 + 7.1i across c and 1.2 + 7.3i along c.", "The remaining notes are on the crystal's structure and ground state.", "The ground state's bands, in r²SCAN+rVV10, touch or overlap only slightly, and that functional can close a real gap."]}, "run_times": {"this_property": ["r²SCAN+rVV10 single point with independent-particle optics (8 atoms, 245 k-points, 69 empty bands): 34 min on 4 vCPUs (AMD EPYC)."]}}